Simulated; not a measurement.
{"material": "LiRhIn2", "structure_type": "space group Fm-3m", "space_group": "Fm-3m (225)", "method": "Plane-wave PAW DFT, on a perfect, fully ordered crystal. r²SCAN, PBEsol and RPBE each relaxed it at 0 K within its space group, and searched its primitive cell for a lower electronic or magnetic state. Each keeps its own lattice. The main method is r²SCAN, whose lattice and moments any further method takes, with no such search. Spin–orbit coupling is left out unless it's named. The linearised Boltzmann equation was solved with harmonic phonons and their couplings from density-functional perturbation theory. It leaves out thermal expansion, anharmonicity, defects, and scattering by other electrons or by spins. A mean resistivity is that of the mean conductivity. A mean free path is the Fermi surface's ρλ over the resistivity, unless it's weighted by the current.", "lab_check": "This method missed its lab check. At room temperature the main method differed from the measured phonon-limited resistivities of 10 compounds by a factor of 1.6 on average (7 too low). Studies of one compound can differ by 70%. It differed from 16 less certain values, most of which include defects' resistance, by a factor of 1.9 on average (15 too low).", "conventional_cell_by_method": {"r²SCAN": {"a_A": 6.4648}, "PBEsol": {"a_A": 6.4255}, "RPBE": {"a_A": 6.592}}, "primitive_cell_in_r²SCAN": {"vectors_A": [[0.0, 3.2324, 3.2324], [3.2324, 0.0, 3.2324], [3.2324, 3.2324, 0.0]], "fractional_sites": [["Li", 0.0, 0.0, 0.0], ["Rh", 0.5, 0.5, 0.5], ["In", 0.25, 0.25, 0.25], ["In", 0.75, 0.75, 0.75]]}, "by_method": {"r²SCAN": {"resistivity_uohm_cm": {"295 K": 8.57, "373 K": 11.0, "673 K": 20.1}, "at_295_K": {"mean_free_path_nm": 11.1, "current_weighted_mean_free_path_nm": 11.6}, "on_the_0_K_Fermi_surface": {"electron_phonon_coupling": 0.373, "transport_coupling": 0.383, "log_mean_phonon_meV": 11.5, "squared_plasma_energy_eV2": 51.0}}, "PBEsol": {"resistivity_uohm_cm": {"295 K": 8.28, "373 K": 10.6, "673 K": 19.4}, "at_295_K": {"mean_free_path_nm": 11.3, "current_weighted_mean_free_path_nm": 11.8}, "on_the_0_K_Fermi_surface": {"electron_phonon_coupling": 0.348, "transport_coupling": 0.358, "log_mean_phonon_meV": 11.6, "squared_plasma_energy_eV2": 49.4}}, "RPBE": {"resistivity_uohm_cm": {"295 K": 10.5, "373 K": 13.4, "673 K": 24.5}, "at_295_K": {"mean_free_path_nm": 9.36, "current_weighted_mean_free_path_nm": 9.75}, "on_the_0_K_Fermi_surface": {"electron_phonon_coupling": 0.394, "transport_coupling": 0.407, "log_mean_phonon_meV": 10.4, "squared_plasma_energy_eV2": 44.8}}, "r²SCAN with spin–orbit coupling": {"resistivity_uohm_cm": {"295 K": 8.95, "373 K": 11.5, "673 K": 20.9}, "at_295_K": {"mean_free_path_nm": 10.7, "current_weighted_mean_free_path_nm": 11.2}, "on_the_0_K_Fermi_surface": {"electron_phonon_coupling": 0.379, "transport_coupling": 0.39, "log_mean_phonon_meV": 11.5, "squared_plasma_energy_eV2": 49.7}}}, "mean_resistivity_at_295_K": {"range_across_methods_as_percent_of_their_mean": 24.0, "over_copper's_in_the_same_functional": {"r²SCAN": 5.17, "PBEsol": 5.11, "RPBE": 5.61, "r²SCAN with spin–orbit coupling": 5.4}}, "convergence_in_r²SCAN_at_295_K": {"meshes": {"electrons": [16, 16, 16], "phonons": [4, 4, 4], "scattering": [16, 16, 16]}, "compared_with": {"electrons": [24, 24, 24], "phonons": [6, 6, 6], "scattering": [24, 24, 24]}, "largest_change_of_the_resistivity_along_an_axis_percent": 0.0}, "run_times": ["r²SCAN relaxation of the crystal, with a search for lower electronic states, in the DFT code (4 atoms): 35 s on 32 vCPUs (Intel Xeon).", "PBEsol relaxation of the crystal, with a search for lower electronic states, in the DFT code (4 atoms): 31 s on 32 vCPUs (Intel Xeon).", "RPBE relaxation of the crystal, with a search for lower electronic states, in the DFT code (4 atoms): 32 s on 32 vCPUs (Intel Xeon).", "r²SCAN phonons and phonon-limited resistivity, in the DFT code (4 atoms): 315 s on 32 vCPUs (Intel Xeon).", "PBEsol phonons and phonon-limited resistivity, in the DFT code, 2 runs (4 atoms): 36 to 39 s each on one H100.", "RPBE phonons and phonon-limited resistivity, in the DFT code, 2 runs (4 atoms): 46 to 61 s each on one H100.", "r²SCAN with spin–orbit coupling phonons and phonon-limited resistivity, in the DFT code (4 atoms): 84 s on one H100.", "r²SCAN phonons and phonon-limited resistivity, in the DFT code, 2 runs (4 atoms): 44 to 123 s each on one H100.", "r²SCAN with spin–orbit coupling phonons and phonon-limited resistivity, in the DFT code (4 atoms): 2,006 s on 32 vCPUs (Intel Xeon)."]}